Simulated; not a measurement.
{"property": "capture of carriers at a defect's level", "host": "4H-SiC", "formula": "SiC", "space_group": "P6_3mc", "defect": "Al on a site of Si next to O on a site of C", "symbol": "Al_Si–O_C", "level": "(+1/0)", "lies_on": "the hexagonal site of C and the quasi-cubic site of Si", "series": ["Capture at the levels of Al_Si–O_C in 4H-SiC", "Capture at the (+1/0) level of Al_Si in 4H-SiC, alone and with a neighbouring defect", "Capture at the (+1/0) level of O_C in 4H-SiC, alone and with a neighbouring defect"], "method": "Every value is calculated by DFT, and not measured, in our plane-wave PAW DFT code. Each is under its method's name: the screened hybrid HSE06; DD-r²SCAN, which is r²SCAN with a share of 1/ε∞ = 0.151 of unscreened exact exchange; the middle-range hybrid HISS; or plain r²SCAN, whose gap is too narrow. The cell has 160 sites, on r²SCAN's lattice, with a shifted 2×2×2 k-mesh and smooth cutoffs centred on 510 eV (HSE06 and HISS) and 540 eV (DD-r²SCAN and r²SCAN). Each charge's start came from a search of many sites, shapes and spins in r²SCAN and HSE06, on an earlier build. HSE06 relaxed those starts. To find two states that a downhill path joins, one charge's structure is then given the other charge and relaxed. Each method relaxed both states at those spins, and followed each along the line through the minima, with closed shells kept unpolarised. Lower electronic states were searched for at both minima's structures, and not at the other points. The points take a looser SCF tolerance than the default, which moved a test's energy by under 0.2 meV. Where the carrier leaves its orbital on the defect, the difference of the two curves is extended as a straight line. Levels have Kumagai and Oba's correction (Phys. Rev. B 89, 195205), and count from that method's own band edges. The ions beyond the cell are added, as a second vibration that a point charge displaces, to the relaxation energies, Huang–Rhys factors, light, barriers and cross-sections. Cross-sections follow Alkauskas, Yan and Van de Walle (Phys. Rev. B 90, 075202), on each method's anharmonic curves. All take HSE06's electron–phonon coupling with the bands within 26 meV of the edge, uncorrected for the cell's charge, and a point charge's Sommerfeld factor at HSE06's harmonic mean mass. That analysis is by our own code. There is no spin–orbit coupling, dispersion term, vibrational entropy or narrowing of the gap by vibrations.", "lab_check": {"result": "This kind missed most of the marks that were set before it was compared with measurements. Only its levels passed. The figures are HSE06's, mostly for Si, Ge and GaN, and no gate oxide or silicon nitride was checked.", "levels": "Passed in HSE06 and DD-r²SCAN, and missed in the other two. 55 of 57 were found, and missed by 0.13 eV on average (10% of the gap), and by up to 0.67. DD-r²SCAN's missed by 0.13, HISS's by 0.18 and r²SCAN's by 0.28. Differences within a host missed by 0.14 eV, which is 90% of their mean size, though those over 0.2 eV had the right sign in 93% of pairs. The only three in oxides (Ga₂O₃ and ZnO) were all about 0.4 eV too shallow (34 to 71% of their depth). HSE06's gaps of GaN and AlN are 8% too narrow, and the other hybrids' 5 to 16% too wide. Oxides' gaps may be further off.", "relaxation_energies": "Missed. 20 were too large by 0.17 eV on average (53% of the measured mean), as an offset and not a factor, and the other hybrids' were larger still. In GaN about 0.07 eV of that comes from how the measured ones are defined. Changes within a host were good to 28%, and those over 0.1 eV had the right sign in 96% of pairs. Ten phonon energies were 37% too low, largely as they leave out the ions beyond the cell.", "light": "Missed. All 16 energies were too low, by 0.45 eV on average (17%; DD-r²SCAN's missed by 12% and HISS's by 11%) and by up to 1.3 in ZnO, though changes over 0.2 eV within a host all had the right sign. Ten widths in GaN were within 11% on average, but their order was unreliable.", "cross_sections": "Missed badly. 30 of 44 got a value. The 16 that release under three times their relaxation energy were off by a median factor of 10, and by up to 10⁵. The other 14 were off by a median factor of about 6,000, and by up to 10¹⁰ or more, nearly all too low, as were all 7 at attractive centres.", "barriers": "Missed. The cross-sections' own had a value for only 11, which missed by 0.02 eV on average, or as much as their size. Of the 16 classical barriers on the curves, 8 were under 0.1 eV, and the rest were 0.12 to 2.3 eV. So a high barrier or a small cross-section here doesn't show that the real capture is slow."}, "known_error": "A random sample, of 69 levels of 25 defects, was repeated in HSE06 in a cell about twice as large, at one k-point. In gaps over 2 eV the levels moved by 0.3% of the gap on average, the relaxation energies by 1.5% of their mean and the barriers by 5% of theirs. In narrower gaps those were 1.3%, 7% and 27%, the last mostly in a few cases. Cross-sections typically moved under twofold, but at worst by over 10⁵ (in Ge). By the later, fuller set of those repeats, about one in nine distances between the minima, and one in seven Huang–Rhys factors, moved by 10% or more. Searching 26 crossings in all coordinates changed their barriers by about 20% of their mean, and lowered 5 by over 0.1 eV. In a small cell, VASP's HSE06 repeated 172 sums of the two relaxation energies to 0.3% of their mean in the wider gaps, and to 0.5% in the narrower. In one more it ended in another electronic state, and was 55% higher. A barrier that rests on an extended curve is rough. Searching 61 defects again, with three times the random moves, found a lower state at 7 of their 183 stable charges (4%).", "definitions": "Q is the mass-weighted distance along the straight line from the higher charge's minimum (x = 0) to the lower's (x = 1). A charge's relaxation energy is its energy at the other's structure above its own minimum. Its phonon energy is from the cell's curvature along Q about that minimum, and its Huang–Rhys factor counts the phonons in its relaxation. A barrier on the curves is the least classical energy at which the two states meet, with the carrier at its band's edge. Tunnelling or a crossing off the line can make a real activation energy far lower, and a repulsive centre's field adds to it. Marcus's is (released − λ)²/4λ, for the mean relaxation energy λ, where the two are within twofold. A capture is inverted if it releases more than the final charge's relaxation energy. Light's energies are vertical ones, between the level and that band's edge. They're given where they lie in the gap and both charges keep the carrier on the defect, and don't show that it glows. A width is at half height, for a Gaussian. It takes one vibration along the line for all those in the cell, and so is narrower than they would give wherever soft and stiff ones both take part. A cross-section is for direct capture by many phonons alone, into one final structure, and is the coefficient over √(3kT/m), with the density-of-states mass. It leaves out capture through excited or hydrogen-like states, other vibrations, Auger capture and light, so a real one can be far larger. The carrier is taken to be in its band, though many oxides trap holes by themselves. A host's atom between the sites, with an empty site beside it, has sometimes just swung aside by about 1 Å, with its bonds whole. A small v is a vacancy.", "notes_with_values_in_HSE06_unless_they_name_another_method": ["Some of these results are doubtful; see the notes after them."], "band_gap_eV": {"HSE06": 3.14, "DD-r²SCAN": 3.5, "HISS": 3.68, "r²SCAN": 2.61}, "level_above_valence_band_eV": {"HSE06": 2.63, "DD-r²SCAN": 2.71, "HISS": 2.96, "r²SCAN": 2.19}, "distance_between_the_minima_u½Å": {"HSE06": 2.42, "DD-r²SCAN": 2.51, "HISS": 2.61, "r²SCAN": 2.37}, "longest_move_of_an_atom_Å": {"HSE06": 0.47, "DD-r²SCAN": 0.49, "HISS": 0.51, "r²SCAN": 0.46}, "part_of_each_relaxation_energy_from_ions_beyond_the_cell_eV": 0.09, "states": [{"charge": 1, "net_spin_μB": 0, "structure_in_HSE06": "One Al lies on a 4-fold site of Si, with 3 C at 1.94 to 1.95 Å and 1 O at 2.09 Å. One O lies on a 4-fold site of C, with 3 Si at 1.94 to 1.96 Å and 1 Al at 2.09 Å. Those two atoms are 2.09 Å apart.", "relaxation_energy_eV": {"HSE06": 0.83, "DD-r²SCAN": 0.91, "HISS": 0.99, "r²SCAN": 0.78}, "phonon_energy_meV": {"HSE06": 44, "DD-r²SCAN": 43, "HISS": 45, "r²SCAN": 42}, "Huang_Rhys_factor": {"HSE06": 18.0, "DD-r²SCAN": 20.0, "HISS": 21.0, "r²SCAN": 17.0}}, {"charge": 0, "net_spin_μB": 1, "structure_in_HSE06": "One Al lies on a 4-fold site of Si, with 1 O at 1.94 Å and 3 C at 1.95 to 1.97 Å. One O lies 0.46 Å from a 4-fold site of C, with 2 Si at 1.77 to 1.78 Å and 1 Al at 1.94 Å. Those two atoms are 1.94 Å apart.", "relaxation_energy_eV": {"HSE06": 0.46, "DD-r²SCAN": 0.62, "HISS": 0.68, "r²SCAN": 0.44}, "phonon_energy_meV": {"HSE06": 39, "DD-r²SCAN": 42, "HISS": 43, "r²SCAN": 39}, "Huang_Rhys_factor": {"HSE06": 10.0, "DD-r²SCAN": 13.0, "HISS": 14.0, "r²SCAN": 9.8}}], "electron_capture": {"reaction": "Al_Si–O_C(+1) + e⁻ → Al_Si–O_C(0)", "centre": "attractive", "energy_released_eV": {"HSE06": 0.51, "DD-r²SCAN": 0.8, "HISS": 0.72, "r²SCAN": 0.42}, "barrier_rests_on_an_extended_curve_in": "HISS", "barrier_on_the_curves_eV": {"HSE06": 0.01, "DD-r²SCAN": 0.08, "HISS": 0.01, "r²SCAN": 0.0}, "Marcus's_barrier_eV": {"HSE06": 0.01, "DD-r²SCAN": 0.0, "HISS": 0.0, "r²SCAN": 0.02}, "emitted_light_eV": {"HSE06": 0.05, "DD-r²SCAN": 0.18}, "absorbed_light_that_frees_the_carrier_eV": {"HSE06": 1.34, "DD-r²SCAN": 1.71, "HISS": 1.72, "r²SCAN": 1.21}, "doubts_on_the_cross_section": "A value over 1.2e-13 cm² passes what s-wave scattering allows at 300 K, so it only shows that the capture is very fast.", "direct_multiphonon_cross_section_at_300_K_cm²": {"HSE06": 1.5e-13, "DD-r²SCAN": 4.3e-14, "HISS": 1.6e-13, "r²SCAN": 5.5e-14}, "its_range_among_the_hybrids_in_decades": 0.6, "in_HSE06": {"coupling_eV_per_u½Å": 0.031, "coupling_taken_at": "Al_Si–O_C(0)", "Sommerfeld_factor_at_300_K": 9.5, "coefficient_at_300_K_cm³_per_s": 2.9e-06, "cross_section_cm²": {"150 K": 2.9e-13, "450 K": 9.7e-14}, "its_activation_energy_near_300_K_eV": -0.03}}, "hole_capture": {"reaction": "Al_Si–O_C(0) + h⁺ → Al_Si–O_C(+1)", "centre": "neutral", "energy_released_eV": {"HSE06": 2.63, "DD-r²SCAN": 2.71, "HISS": 2.96, "r²SCAN": 2.19}, "barrier_on_the_curves_eV": {"HSE06": "over 2.5", "DD-r²SCAN": "over 2.5", "HISS": "over 2.5"}, "Marcus's_barrier_eV": {"HSE06": 1.53, "DD-r²SCAN": 1.24, "HISS": 1.35, "r²SCAN": 1.0}, "emitted_light_eV": {"HSE06": 1.8, "DD-r²SCAN": 1.8, "HISS": 1.96, "r²SCAN": 1.4}, "its_width_at_0_K_eV": {"HSE06": 0.39, "DD-r²SCAN": 0.4, "HISS": 0.41, "r²SCAN": 0.38}, "absorbed_light_that_frees_the_carrier_eV": {"HSE06": 3.09, "DD-r²SCAN": 3.32, "HISS": 3.63}, "doubts_on_the_cross_section": "In HSE06 the capture releases over three times its relaxation energy, where one vibration gives far too little, and other routes usually take over.", "direct_multiphonon_cross_section_at_300_K_cm²": {"HSE06": "under 1e-24", "DD-r²SCAN": "under 1e-24", "HISS": "under 1e-24", "r²SCAN": 2.1e-22}, "in_HSE06": {"coupling_eV_per_u½Å": 0.026, "coupling_taken_at": "Al_Si–O_C(+1)", "Sommerfeld_factor_at_300_K": 1.0}}, "agreement_between_methods": {"the_level_lies": {"in the gap's upper half": "HSE06, DD-r²SCAN, HISS and r²SCAN"}, "the_lower_barrier_on_the_curves_is": {"the electron's": "HSE06, DD-r²SCAN, HISS and r²SCAN"}, "the_electron's_capture_is": {"inverted": "HSE06, DD-r²SCAN and HISS", "not inverted": "r²SCAN"}, "the_hole's_capture_is": {"inverted": "HSE06, DD-r²SCAN, HISS and r²SCAN"}, "range_of_λ_among_the_hybrids_as_percent_of_its_mean": 25}, "atoms_in_HSE06": {"orbital_that_takes_the_carrier": "By Löwdin's projections at x = 0.5 and one k-point, which can make like atoms differ, it has 38% on Si2 (mostly p) and 9% on O1 (mostly s), and 11% on the half of the atoms that is furthest from the defect.", "bonds_and_near_distances_that_change_most_Å_from_+1_to_0": ["Si2–O1 1.943 → 2.579", "Si3–O1 1.957 → 1.766", "Si1–O1 1.941 → 1.778", "Al1–O1 2.089 → 1.941", "Si5–C4 1.917 → 1.868", "C5–Si4 1.916 → 1.872"], "columns": "atom | place at x = 0, in Å from the defect's middle | move to x = 1, in Å | moments at x = 0 and 1, in μB | Bader charges likewise", "nearest_atoms": ["Al1 | 0.00 0.99 0.34 | -0.02 -0.07 -0.04 | 0.00 0.03 | 2.39 2.40", "O1 | 0.00 -0.99 -0.34 | -0.38 0.19 -0.19 | 0.00 0.09 | -1.73 -1.76", "C1 | 1.61 1.82 -0.33 | -0.01 -0.02 -0.01 | 0.00 0.00 | -2.91 -2.91", "C2 | -1.61 1.82 -0.33 | -0.01 0.01 0.00 | 0.00 0.00 | -2.91 -2.91", "Si1 | -1.61 -1.82 0.35 | -0.01 0.05 -0.06 | 0.00 0.02 | 2.89 2.94", "Si2 | 1.62 -1.82 0.35 | 0.14 -0.04 0.09 | 0.00 0.38 | 2.89 2.30", "C3 | 0.00 0.88 2.28 | 0.01 -0.01 -0.01 | 0.00 0.01 | -2.91 -2.91", "Si3 | 0.00 -0.89 -2.30 | -0.07 0.03 0.03 | 0.00 0.02 | 2.88 2.94", "C4 | 1.52 -1.75 2.19 | 0.06 -0.03 0.09 | 0.00 0.04 | -2.85 -2.90", "C5 | 3.05 -0.86 -0.31 | 0.09 0.00 0.01 | 0.00 0.04 | -2.85 -2.88", "Si4 | 4.62 -1.77 0.33 | 0.04 -0.01 0.01 | 0.00 0.03 | 2.85 2.86", "Si5 | 3.08 -2.66 2.84 | 0.03 -0.01 0.03 | 0.00 0.04 | 2.84 2.86"]}, "curves_in_HSE06": {"columns": "x | Q in u½Å | the cell's energy in eV above its own minimum, of Al_Si–O_C(+1) | of Al_Si–O_C(0). Brackets mark a point that the curve leaves out, as one charge's electrons are changing their state there or before it, and a dash one that wasn't obtained.", "points": ["-0.83 | -2.01 | 2.698 | 2.895", "-0.69 | -1.67 | 1.484 | 1.744", "-0.52 | -1.25 | 0.645 | 0.968", "-0.39 | -0.94 | 0.302 | 0.659", "0.00 | 0.00 | 0.000 | 0.370", "0.25 | 0.60 | 0.064 | 0.312", "0.50 | 1.21 | 0.218 | 0.197", "0.75 | 1.81 | 0.443 | 0.061", "1.00 | 2.42 | 0.741 | 0.000", "1.40 | 3.38 | 1.395 | 0.186", "1.71 | 4.12 | 2.079 | 0.604", "2.07 | 5.00 | 3.094 | 1.393", "2.46 | 5.95 | 4.468 | 2.590"]}, "host_crystal": {"primitive_cell_Å": ["3.0779 0.0000 0.0000", "-1.5390 2.6655 0.0000", "0.0000 0.0000 10.0772"], "supercell_matrix": [[0, 4, 0], [2, -1, -1], [-5, -2, 0]], "nearest_image_Å": 12.3, "means_over_directions_in_r²SCAN": {"optical_permittivity": 6.64, "static_permittivity": 10.0, "mean_longitudinal_optical_phonon_meV": 121}, "masses_of_one_band_and_valley_in_HSE06": {"electron": {"density_of_states": 0.35, "harmonic_mean": 0.34}, "hole": {"density_of_states": 1.6, "harmonic_mean": 0.68}}}, "notes_on_the_results": {"notes_with_values_in_HSE06_unless_they_name_another_method": ["In HSE06 and DD-r²SCAN the carrier moves to other atoms on the way to the conduction band, and the curves follow it. Its first orbital might give a lower barrier.", "In DD-r²SCAN the bound on the hole's barrier holds only on this straight line. Two parabolas with the mean relaxation energy would cross at under half that height, so a bent path may be far lower."]}, "run_times": ["HSE06 relaxation and search for lower electronic states in our DFT code, 3 runs (160 atoms): 23 to 29 s each on one H100.", "HSE06 in our DFT code: both charges' relaxations, the points of both curves, and the searches for lower electronic states (160 atoms): 211 s on one H100.", "HSE06 relaxation of the perfect supercell, and band edges in the primitive cell, in our DFT code (160 atoms): 17 s on one H200.", "HSE06 electron–phonon couplings with the band edges in our DFT code (160 atoms): 168 s on one H100.", "DD-r²SCAN in our DFT code: both charges' relaxations, the points of both curves, and the searches for lower electronic states (160 atoms): 345 s on one H100.", "DD-r²SCAN relaxation of the perfect supercell, and band edges in the primitive cell, in our DFT code (160 atoms): 22 s on one H200.", "HISS in our DFT code: both charges' relaxations, the points of both curves, and the searches for lower electronic states (160 atoms): 271 s on one H100.", "HISS relaxation of the perfect supercell, and band edges in the primitive cell, in our DFT code (160 atoms): 24 s on one H200.", "r²SCAN in our DFT code: both charges' relaxations, the points of both curves, and the searches for lower electronic states (160 atoms): 1,296 s on 32 vCPUs (AMD EPYC 9755).", "r²SCAN relaxation of the perfect supercell, and band edges in the primitive cell, in our DFT code (160 atoms): 27 s on 32 vCPUs (AMD EPYC)."]}